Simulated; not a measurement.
{"material": "amorphous Ti₅₃Ga₃₀Si₁₇ oxide", "family": "optical oxide films and glasses", "design": {"base": "Ti", "second": "Si", "second_percent": 17, "third": "Ga", "third_percent": 30, "fourth": null, "fourth_percent": 0}, "nominal_atomic_percent": {"Ga": 10.53, "O": 64.91, "Si": 5.96, "Ti": 18.6}, "method": "One cell of this glass, which learned potentials quenched from the melt and DFT then relaxed. One cell's values scatter about the glass's. Springs kept the hot anions from pairing. So fast a quench leaves more disorder than a real glass has, and the composition may really crystallise or unmix. VASP then calculated the cells in r²SCAN+rVV10 at one k-point, without spin. A learned potential proposes how the ions follow a strain or a field, and directions in which it slides are pinned. That can leave one cell's modulus a fifth too high. The moduli are Voigt's averages, an upper bound. Neighbours are counted within 1.32 times the cation's usual distance to its three nearest anions, and their means are over the cations. The mean bond length averages each kind of bond's median. The formation energy is from the elements' crystals and molecules, with no correction. The electrons' responses are plain r²SCAN's. The spectrum is of independent electrons on a finer mesh, with the empty bands raised by HSE06's shift. Tauc's line is fitted where α is 30,000 to 200,000 per cm, and no gap is given where it ends well below the cells' lowest transitions. The index is at 633 nm, from ε∞ in a finite field, with that spectrum's dispersion.", "check_against_measurements": {"summary": "Against measurements on dense films and bulk glasses of oxides and oxynitrides, this method's mean error, and its root-mean-square error in a change, were: density 1% low and 5% (45 cases); Young's modulus 18% low and 21% (29 cases); index 1% high and 3% (34 cases); dielectric constant κ 3% low and 37% (76 cases); Tauc gap 13% low and 23% (31 cases, and 1 with no value). Over amorphous materials of all sorts, they were 1% high and 2% for 50 bond lengths, and 1% high and 13% for 53 coordination numbers. No formation energy or thermal conductivity was compared.", "properties": {"density": {"bar": "met", "least_change_taken_as_resolved": "12%"}, "Young's modulus": {"bar": "missed, with an error in a change of 21% (23% among films), against a bar of 11% and 64% for predicting no change", "least_change_taken_as_resolved": "26%"}, "refractive index": {"bar": "missed, with an error in a change of 4.1% among films, against a bar of 3.5% and 19% for predicting no change", "least_change_taken_as_resolved": "7%"}, "dielectric constant κ": {"bar": "missed, with an error in a change of 37% (45% among films), against a bar of 15% and 90% for predicting no change", "least_change_taken_as_resolved": "57%"}, "Tauc gap": {"bar": "missed, with an error in a change of 23%, against a bar of 9% and 39% for predicting no change", "least_change_taken_as_resolved": "26%"}, "mean bond length": {"bar": "missed, with an error in a change of 2.7% among films, against a bar of 2% and 22% for predicting no change", "least_change_taken_as_resolved": "4%"}, "mean coordination number": {"bar": "missed, with an error in a change of 13% (15% among films), against a bar of 10% and 69% for predicting no change", "least_change_taken_as_resolved": "17%"}}}, "atoms_in_the_cell": {"Ga": 10, "O": 63, "Si": 6, "Ti": 18}, "density_g_per_cm3": 3.909, "youngs_modulus_gpa": 101.029, "mean_coordination": 4.912, "mean_bond_length_angstrom": 1.892, "formation_energy_ev_per_atom": -2.864, "static_dielectric_constant": 17.18, "refractive_index": 2.065, "tauc_gap_ev": 4.264, "bulk_modulus_gpa": 77.318, "shear_modulus_gpa": 39.396, "electronic_dielectric_constant": 4.079, "hse06_gap_between_levels_at_gamma_ev": 4.287, "failures": [], "structure_from_the_learned_potential": {"cubic_cell_side_angstrom": 10.523, "positions_angstrom": {"Ga": [[3.7, 0.313, 3.933], [6.106, 6.43, 5.658], [2.466, 2.641, 6.195], [9.695, 4.622, 6.255], [8.63, 1.791, 5.004], [1.243, 9.056, 4.115], [9.55, 1.777, 0.395], [6.074, 9.298, 9.257], [1.794, 4.991, 8.433], [4.5, 0.977, 0.03]], "O": [[3.892, 4.093, 1.272], [1.945, 0.116, 3.504], [5.761, 0.567, 9.321], [1.133, 8.603, 5.913], [0.128, 0.799, 1.531], [9.038, 3.623, 0.246], [5.958, 4.402, 5.896], [1.46, 2.692, 4.623], [9.85, 5.813, 1.313], [0.616, 5.721, 5.627], [9.48, 3.57, 7.754], [5.272, 1.619, 1.596], [8.778, 3.675, 5.009], [3.394, 2.272, 9.877], [6.135, 0.289, 6.516], [4.021, 2.083, 4.098], [0.334, 6.173, 8.7], [10.06, 8.58, 7.641], [1.465, 3.484, 7.545], [5.272, 10.046, 3.226], [3.215, 4.391, 5.28], [6.249, 8.4, 5.071], [9.01, 6.311, 6.877], [1.769, 4.913, 10.284], [1.921, 7.193, 1.211], [2.276, 9.322, 8.405], [7.709, 4.329, 2.339], [3.625, 9.989, 5.578], [8.09, 1.314, 1.603], [6.708, 7.739, 2.563], [3.379, 9.989, 0.301], [4.602, 4.879, 8.061], [6.385, 3.304, 10.441], [2.266, 2.505, 2.085], [7.005, 2.104, 4.111], [8.879, 9.533, 0.623], [8.619, 1.709, 9.23], [7.37, 5.936, 4.473], [4.887, 8.653, 7.956], [8.445, 7.482, 9.319], [10.44, 0.13, 8.766], [10.246, 3.408, 2.502], [4.297, 6.87, 5.898], [3.491, 7.175, 9.505], [8.737, 1.172, 6.702], [2.442, 7.653, 3.858], [4.298, 7.231, 2.079], [7.638, 5.158, 8.877], [6.069, 5.902, 0.716], [4.135, 2.487, 6.901], [2.402, 6.351, 7.259], [6.546, 2.803, 7.836], [9.833, 0.933, 3.944], [6.507, 6.876, 7.428], [5.817, 8.509, 0.277], [7.72, 9.733, 8.495], [2.59, 5.384, 3.2], [1.221, 1.178, 6.865], [5.35, 4.21, 3.237], [7.69, 10.003, 3.357], [0.663, 2.413, 9.91], [10.304, 8.82, 3.072], [0.524, 8.28, 10.167]], "Si": [[6.475, 8.957, 3.567], [2.817, 6.83, 2.496], [5.732, 7.339, 1.331], [7.934, 6.528, 8.136], [9.207, 4.344, 1.694], [5.244, 3.611, 7.155]], "Ti": [[0.524, 6.46, 0.126], [9.319, 9.141, 9.463], [6.652, 1.08, 2.618], [5.103, 9.384, 6.279], [9.399, 10.14, 2.327], [5.726, 4.233, 1.303], [2.484, 8.665, 10.103], [0.982, 9.944, 7.369], [4.264, 6.707, 7.933], [7.281, 0.926, 7.805], [2.574, 5.993, 5.227], [7.051, 4.227, 4.183], [7.746, 3.456, 9.279], [2.308, 3.156, 0.352], [0.337, 7.117, 7.028], [0.019, 2.085, 8.199], [0.732, 1.934, 3.181], [3.528, 3.574, 3.249]]}}, "structure_relaxed_by_dft": {"cubic_cell_side_angstrom": 10.513, "positions_angstrom": {"Ga": [[3.695, 0.32, 3.913], [6.105, 6.43, 5.64], [2.471, 2.641, 6.168], [9.739, 4.591, 6.266], [8.63, 1.777, 5.003], [1.24, 9.042, 4.099], [9.536, 1.781, 0.397], [6.066, 9.285, 9.238], [1.792, 4.99, 8.441], [4.504, 1.001, 0.04]], "O": [[3.896, 4.093, 1.272], [1.929, 0.121, 3.479], [5.776, 0.577, 9.322], [1.099, 8.594, 5.896], [0.126, 0.79, 1.527], [9.033, 3.646, 0.229], [5.963, 4.403, 5.888], [1.355, 2.673, 4.661], [9.852, 5.826, 1.336], [0.634, 5.73, 5.615], [9.439, 3.558, 7.779], [5.237, 1.653, 1.635], [8.781, 3.666, 5.018], [3.378, 2.283, 9.867], [6.152, 0.287, 6.495], [3.949, 2.094, 4.165], [0.345, 6.194, 8.71], [10.048, 8.58, 7.645], [1.418, 3.516, 7.495], [5.266, 10.034, 3.194], [3.198, 4.373, 5.246], [6.229, 8.384, 5.044], [9.028, 6.293, 6.892], [1.761, 4.91, 10.297], [1.938, 7.207, 1.2], [2.265, 9.27, 8.385], [7.714, 4.311, 2.342], [3.614, 9.971, 5.559], [8.067, 1.342, 1.603], [6.73, 7.736, 2.534], [3.377, 9.995, 0.295], [4.613, 4.889, 8.049], [6.38, 3.271, 10.427], [2.276, 2.515, 2.112], [6.992, 2.102, 4.129], [8.831, 9.541, 0.627], [8.605, 1.694, 9.225], [7.395, 5.933, 4.469], [4.858, 8.661, 7.939], [8.442, 7.468, 9.326], [10.432, 0.125, 8.77], [10.245, 3.395, 2.476], [4.283, 6.851, 5.88], [3.481, 7.152, 9.502], [8.755, 1.155, 6.706], [2.447, 7.637, 3.848], [4.326, 7.182, 2.096], [7.591, 5.159, 8.859], [6.091, 5.874, 0.702], [4.125, 2.5, 6.923], [2.396, 6.36, 7.253], [6.551, 2.798, 7.823], [9.812, 0.907, 3.921], [6.515, 6.905, 7.406], [5.785, 8.483, 0.261], [7.717, 9.717, 8.48], [2.581, 5.364, 3.176], [1.238, 1.179, 6.892], [5.362, 4.185, 3.232], [7.682, 10.003, 3.357], [0.663, 2.415, 9.907], [10.287, 8.786, 3.052], [0.514, 8.292, 10.177]], "Si": [[6.47, 8.946, 3.544], [2.828, 6.812, 2.482], [5.744, 7.312, 1.316], [7.93, 6.527, 8.129], [9.211, 4.351, 1.688], [5.249, 3.614, 7.152]], "Ti": [[0.519, 6.477, 0.13], [9.308, 9.132, 9.465], [6.647, 1.091, 2.625], [5.102, 9.385, 6.265], [9.39, 10.118, 2.319], [5.735, 4.207, 1.292], [2.491, 8.654, 10.102], [0.98, 9.927, 7.366], [4.251, 6.712, 7.922], [7.285, 0.923, 7.802], [2.571, 5.996, 5.216], [7.066, 4.222, 4.182], [7.754, 3.464, 9.263], [2.304, 3.163, 0.377], [0.337, 7.118, 7.019], [0.021, 2.076, 8.2], [0.73, 1.921, 3.18], [3.545, 3.585, 3.247]]}}, "run_times": ["melt and quench on the learned potential PET-MAD-S 1.6, 6 runs (97 to 102 atoms): 7,853 to 9,156 s each on 4 vCPUs (AMD EPYC).", "r²SCAN+rVV10 relaxation in VASP, 6 runs (97 to 102 atoms): 1,297 to 14,133 s each on 16 vCPUs (AMD EPYC, Intel Xeon).", "r²SCAN response to a field in VASP, 4 runs (97 atoms): 868 to 3,243 s each on 16 vCPUs (AMD EPYC, Intel Xeon).", "r²SCAN+rVV10 force constants in VASP, 4 runs (97 atoms): 942 to 3,166 s each on 16 vCPUs (AMD EPYC, Intel Xeon).", "r²SCAN+rVV10 elastic constants in VASP, 6 runs (97 to 102 atoms): 1,607 to 4,580 s each on 16 vCPUs (AMD EPYC, Intel Xeon).", "HSE06 levels in VASP, 4 runs (97 atoms): 198 to 280 s each on 16 vCPUs (AMD EPYC, Intel Xeon).", "r²SCAN optical spectrum in VASP, 4 runs (97 atoms): 599 to 902 s each on 16 vCPUs (AMD EPYC)."]}